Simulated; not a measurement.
{"formula": "MgHg3Se4", "space_group": "P-43m", "property": "point defect", "of": {"defect": "Mg vacancy"}, "method": {"name": "r²SCAN+rVV10 supercell at one k-point, searched from several starting structures in PBEsol, corrected for its size, and set against HSE06's band edges", "program": "VASP 6.6.1, with our DFT code for the band edges and the permittivity, and pydefect 0.10.1 for the correction"}, "notes": ["Charges from +4 to −2 were calculated, in a supercell of 48 atoms whose images lie 10.5 Å apart. There, at one mean-value k-point, away from Γ, VASP relaxed 38 defect structures with PBEsol, and then, with r²SCAN+rVV10, the best at each charge that the defect held. A relaxation stops, often at its first step in the second functional, once it is predicted to gain under 4 meV more in the first or 8 meV in the second, and that gain is counted. One that runs out of steps may have up to 50 meV left. The size correction (after Kumagai and Oba) uses a static permittivity of 18.2, from our DFT code's perturbation theory with r²SCAN. That functional gives this crystal a direct gap of only 0.33 eV, so the permittivity is a rough one, from a coarse k-mesh that avoids the points of high symmetry.", "The remaining notes are on the crystal's structure and ground state.", "The ground state's two gaps alone don't show whether spin–orbit coupling has inverted the bands."], "caution": "Some of these results are doubtful; see the notes after them.", "structure": {"cell": {"a": 6.089}, "sites": [["Mg", "1a", 0, 0, 0], ["Hg", "3c", 0, 0.5, 0.5], ["Se", "4e", 0.2437, 0.2437, 0.2437]], "relaxed_in": "r²SCAN+rVV10", "starting_structure": "a calculated one, made by putting other elements into a structure from the Materials Project or the Crystallography Open Database and relaxing it with the learned potential PET-OMat"}, "values": {"host_band_gap_eV": 0.77, "stable_charges": [4, 2, 0, -2], "further_charges_may_be_stable": true, "transition_levels": [{"charges": "+4/+2", "above_valence_band_eV": 0.12, "below_conduction_band_eV": 0.65}, {"charges": "+2/0", "above_valence_band_eV": 0.4, "below_conduction_band_eV": 0.37}, {"charges": "0/-2", "above_valence_band_eV": 0.46, "below_conduction_band_eV": 0.3}], "formation_energy_with_fermi_level_at_valence_band_top_eV": {"+4": 0.38, "+3": 0.61, "+2": 0.61, "0": 1.4, "-1": 2.28, "-2": 2.33}, "formation_energy_with_fermi_level_in_mid_gap_eV": 1.38, "growth_for_these_energies": {"favours_the_defect": "most", "chemical_potentials_from_elements_at_0_K_eV": {"Mg": -2.88}, "in_equilibrium_with": ["the phases into which the crystal would decompose, in its place", "solid MgSe from the Materials Project", "solid MgSe₂ from the Materials Project"]}, "opposite_growth": {"chemical_potentials_from_elements_at_0_K_eV": {"Mg": -2.44}, "in_equilibrium_with": ["the phases into which the crystal would decompose, in its place", "elemental Hg", "solid HgSe from the Materials Project", "solid MgSe from the Materials Project"], "adds_to_formation_energy_eV": 0.44}, "capture_of_a_carrier": {"charge_before": 4, "captures": "electron", "zero_phonon_line_eV": 0.53, "relaxation_energy_eV": 0.57, "mean_phonon_energy_meV": 17, "huang_rhys_factor": 32.7, "classical_barrier_to_nonradiative_capture_eV": 0.0, "emission_peak_if_radiative_eV": null, "emission_width_at_300_K_eV": null}}, "ground_state": {"method": "r²SCAN+rVV10", "program": "our DFT code", "energy_above_hull_meV_per_atom": 37, "magnetic_order": "none"}, "notes_on_the_results": {"notes": ["Aligned by the mean electrostatic potential, HSE06's valence-band top lies 0.25 eV below r²SCAN+rVV10's, and its conduction-band bottom 0.24 eV above r²SCAN+rVV10's, whose gap is 0.28 eV with the supercell's settings. These values leave out spin–orbit coupling, which narrows the ground state's gap by 0.10 eV. Unless it is said below, a deep level stays put while those edges move, so its depth changes by that edge's shift.", "The level (+4/+2) takes more than one electron at once (negative U), and there the charge +3 lies 0.12 eV higher. The level (+2/0) is where those two charges cross, but the charge +1 may be stable between them, since not every starting structure settled in the search for a distortion that traps its electron. The charge of 0 may not be stable at all, since the state at a charge of +1 may lie lower. The level (0/−2) takes more than one electron at once (negative U), and there the charge −1 lies 0.42 eV higher.", "At a charge of −2, its 4 nearest Se (at first 2.57 Å away) move about 0.3 Å inwards. At a charge of 0, its 4 nearest Se (at first 2.57 Å away) move by 0.3 to 0.7 Å inwards, and two Se have formed a bond of 2.40 Å. At a charge of +2, one Se atom nearby moves 2.2 Å, into the empty site, and then has 2 Se at 2.39 Å. At a charge of +4, one Se atom nearby moves 2.6 Å, into the empty site, and then has 3 Se at 2.39 Å.", "These energies put the crystal 37 meV per atom above its competing phases of other formulas, so it is taken as level with them, which narrows the chemical potentials' range or fixes them.", "At a charge of +4 the defect can capture an electron from the conduction-band bottom, which frees 0.53 eV. The atoms then move, by 10.1 amu^½ Å in mass-weighted distance, and give 0.57 eV to phonons, which is more than that, so it gives off no light. Of that relaxation, 0.06 eV is the correction for the cell's size, mostly for the ions' polarisation beyond it. The motion and its forces are only those within the cell. By the forces that set off that motion, the phonons' mean energy is 17 meV, and so the Huang–Rhys factor is 33. The two states' parabolas cross 0.00 eV up, which is the classical barrier to capture without light. Any error in HSE06's gap passes into these energies. This capture is at the level (+4/+3), 0.24 eV above the valence-band top and 0.53 eV below the conduction-band bottom. That isn't among the levels above, since the state at a charge of +3 misses being stable by 0.12 eV where it comes nearest. In that state, with one unpaired electron and 82% of the atoms' spin on four Se, one Se atom nearby moves 2.8 Å, into the empty site, and then has 3 Se at 2.51 to 2.54 Å. Stiff modes rule the phonons' mean energy, so the Huang–Rhys factor is a lower bound. In our tests in GaN, this method's emission peaks were 0.15 to 0.9 eV too low.", "At a charge of 0 or above, the vacancy's holes can bond the anions around it in many ways. So further starting structures brought those anions together, or moved one towards the empty site. The most promising new structures, if any, were also relaxed in r²SCAN+rVV10, and count where it finds them clearly lower. A still lower one isn't ruled out. That near the valence-band top, and at so high a charge, (+4/+2) may not lie in the gap at all, given the error of the correction for the cell's size. Not every starting structure settled in the search for a distortion that traps an electron at a charge of +2, so a lower state at a charge of +1 may have been missed.", "These further numbers aren't settled. By r²SCAN+rVV10's own states, at +4, +3, +2, +1, 0, −1 and −2, (+2/+1) lies 0.23 eV inside the conduction band. A carrier in a wide orbital is counted from its band edge there, and moves with it from r²SCAN to HSE06. The energy of so spread a hole depends on the cell. At its one k-point, the perfect crystal's highest filled level lies 0.36 eV below the valence-band top.", "The level (+4/+2) lies inside r²SCAN's own valence band, and would leave the gap if it moved with that edge to HSE06's. At a charge of +4 it has in effect become Se on Mg's site beside a vacancy of Se. No barrier to that change was calculated, so a plain vacancy may persist, with other levels. Only the nearest neighbours are listed, so longer bonds may be left out.", "Another form of this crystal is 1 meV per atom lower, so this one may be unstable to a distortion that this supercell can't hold.", "The remaining notes are on the crystal's structure and ground state.", "In r²SCAN+rVV10, a gap as narrow as this crystal's is often half the real one, or less."], "on_the_method": {"known_error": "This sort of defect wasn't checked systematically, but donors' levels deeper than 0.1 eV were 0.4 eV from measured ones on average, and anion vacancies' 0.6 eV; formation energies were 0.5 eV off for Schottky and Frenkel pairs, nearly all in halides, and a like calculation of neutral oxygen vacancies was 0.8 eV off."}}, "run_times": {"this_property": ["Our DFT code, r²SCAN single point, 2 runs (8 atoms): 5 s (54 k-points) and 7 s (256 k-points) on 4 vCPUs (AMD EPYC).", "Our DFT code, r²SCAN single point with band energies, 3 runs (8 atoms, 5×5×5 k-mesh): from 6 s (bands at 2 k-points) to 10 s (bands at 36 k-points) on 4 vCPUs (AMD EPYC), summing to 25 s.", "Our DFT code, HSE06 single point with band energies (8 atoms, 5×5×5 k-mesh, bands at 1 k-point): 47 s on 16 vCPUs (AMD EPYC).", "Our DFT code, r²SCAN single point with band energies (8 atoms, 5×5×5 k-mesh, bands at 4 k-points): 7 s on 4 vCPUs (AMD EPYC).", "Our DFT code, r²SCAN DFPT permittivity and Born charges with their ground state (8 atoms, 32 k-points): 3.6 min on 4 vCPUs (AMD EPYC).", "Our DFT code, r²SCAN DFPT Γ-point phonons with their ground state (8 atoms, 32 k-points): 11 min on 4 vCPUs (AMD EPYC).", "pydefect, finite-size charge corrections, 48 runs: 2 to 3 s each on 4 vCPUs (AMD EPYC), summing to 2.1 min.", "Its runs, timed or not, include those on the perfect crystal, and any on an element, but not those behind its hull of competing phases."]}}